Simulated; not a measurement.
{"material": "amorphous SiO₂/largely crystalline HfO₂ with an oxide layer of 50% Gd and 50% Y", "family": "dipole layers between amorphous silica and largely crystalline hafnia", "design": {"dopant": "Y", "codopant": "Gd", "share": 50}, "added_cations_1e14_per_cm2": {"Gd": 3.63, "Y": 3.63}, "method": "Learned potentials made this structure. NEP89 quenched the two films, and PET-MAD relaxed them, and then, with every mass set to 25 u, melted the middle of the stack at 5000 K, held it at 3200 K for 4.5 ps, cooled it to 1400 K in 9 ps and then to 100 K, and relaxed it. r²SCAN in VASP at 420 eV (PAW, Γ point, dipole correction) then relaxed it for up to 12 steps, towards 0.12 eV/Å. Atoms tagged 0 stayed where the potentials put them, and those tagged 2 moved as one body. A threshold shift is the vacuum step of a blank, which is the same stack with a layer of HfO₂, less this stack's. The learned potential is poor for open 4f shells, so it melted Y in place of Gd, and only the DFT relaxation tells the two apart. There Gd is trivalent, with its 4f electrons held in the core, so their levels are left out of the gap. Our DFT code has no PAW file of Eu, Gd or Yb with 4f in the core, so VASP calculated these cells. The undoped ones are our DFT code's.", "check_against_measurements": "This method missed its check: for six elements, differences between mean shifts were 0.32 V off, where 0.25 was allowed and predicting no change gives 0.44. That supports a large change's direction, and not its size. The other quantities are unchecked. Measured with Gd alone, in other stacks: about −0.35 V from a cap of unknown dose, though +0.11 V without the gate's silicon overlayer (Caraveo-Frescas et al., Applied Physics Letters, 2012). Measured with Y alone, in other stacks: −0.14 V for 0.1 nm of its oxide, and −0.22 V for 0.7 nm (Zheng et al., IEEE Transactions on Electron Devices, 2022).", "limits": "There is no silicon channel, gate metal or fixed charge, and the layer was put at the interface by hand. The potentials have no explicit long-range electrostatics. PET-MAD's energies favour large dipoles more than r²SCAN's do, so it probably exaggerates differences between layers. The slab's free faces can set its gap. The melt's height is fixed by an assumed volume for each oxide, which the added thickness mostly repeats.", "note": "This is one small glass. Its step scatters from glass to glass by 0.6 to 1.2 V, depending on the layer, so only the mean of many is a prediction. A state's shares are of its weight inside VASP's PAW spheres, and another division would give other shares.", "zero_of_the_shifts": "The blank only adds HfO₂ to HfO₂, which should shift nothing, yet its vacuum step lies 0.26 ± 0.05 V from that of the stack with no layer, for an unknown cause. So the zero of these shifts is unsure by about that much, and those from the blank were mostly more negative than the measured ones.", "threshold_shift_of_all_cells_V": {"mean": -0.5, "standard_error": 0.072, "cells": 128, "mean_from_the_stack_with_no_layer": -0.236}, "r2SCAN": {"vacuum_step_hafnia_less_silica_eV": -0.037, "slab_gap_eV": 3.548, "highest_filled_state_shares": {"O": 0.95, "Si": 0.0, "Hf": 0.05, "Gd": 0.0, "Y": 0.0}, "lowest_empty_state_shares": {"O": 0.16, "Si": 0.0, "Hf": 0.2, "Gd": 0.19, "Y": 0.44}, "threshold_shift_V": -0.697, "largest_force_left_eV_per_angstrom": 0.373, "dopants": {"Gd": {"effective_coordination_number": 5.27, "oxygen_bond_angstrom": 2.29, "share_of_its_oxygens_on_Si": 0.3, "share_of_its_oxygens_on_Hf": 0.78}, "Y": {"effective_coordination_number": 5.43, "oxygen_bond_angstrom": 2.319, "share_of_its_oxygens_on_Si": 0.22, "share_of_its_oxygens_on_Hf": 0.83}}, "Si_O_Si_bridges": 43, "oxygens_on_one_Si": 10, "O_O_bonds": 0}, "structure_from_the_learned_potentials": {"cell_angstrom": [10.5, 10.5, 29.0], "elements": "O O Si O O O O O O O Si O O O Si Si O O Si Si O O Si Si O O Si O Si Si O Si Si Si Si Si O Si Si O Si O Si O O O O O Si O O O O O O Si O O O O O O O Si O O Si O O O O O O Hf Hf Hf O O O Hf O O O O O Hf O O O Hf Hf Hf O O O Hf O O O O O Hf O O O O O O O Hf O O O O Hf O Hf O O Hf Hf O O O Hf O O O O O Hf O Hf Hf Hf Hf O Hf O O O Hf O Hf O Gd O Gd O Y Gd O O Y O O Y O O O Y O Gd O", "tags": "10100010110100101111011010000011100011111111101011110000100000100001011122112221211122111112122221211212212122121111121221112222222111121112222111111111111111111111", "positions_angstrom": [[8.551, 8.912, 9.869], [10.096, 2.97, 5.958], [1.204, 9.717, 11.273], [10.276, 7.886, 8.081], [8.275, 9.634, 7.437], [0.673, 5.413, 7.199], [8.464, 5.082, 10.206], [6.567, 9.819, 5.292], [1.034, 6.482, 9.712], [4.563, 10.253, 12.777], [7.968, 6.648, 6.306], [2.291, 5.409, 11.652], [10.433, 0.871, 7.502], [6.603, 4.826, 8.298], [6.553, 4.001, 12.438], [10.237, 1.318, 5.947], [5.21, 2.414, 15.519], [7.799, 2.87, 12.546], [7.714, 1.687, 11.392], [1.305, 6.667, 11.315], [8.426, 7.992, 5.451], [3.835, 0.673, 10.376], [4.298, 3.177, 14.378], [3.906, 7.888, 7.856], [1.975, 8.221, 11.572], [9.047, 0.356, 5.323], [1.273, 0.52, 8.333], [5.052, 3.951, 6.477], [8.095, 9.594, 5.824], [8.754, 8.41, 8.389], [4.881, 7.561, 12.195], [5.272, 7.929, 10.644], [3.301, 2.042, 9.698], [2.573, 0.771, 5.793], [4.541, 2.48, 6.928], [5.128, 10.182, 5.958], [5.89, 9.444, 10.663], [1.709, 3.888, 11.539], [8.662, 9.261, 11.427], [7.918, 8.236, 12.337], [6.875, 5.326, 9.827], [6.353, 6.819, 10.132], [5.078, 0.2, 11.326], [2.94, 3.102, 10.862], [0.084, 6.418, 12.39], [2.347, 10.496, 7.229], [6.14, 1.443, 11.195], [4.578, 6.407, 7.708], [9.368, 3.754, 9.906], [1.59, 0.369, 12.314], [6.16, 4.337, 10.908], [8.564, 2.373, 10.209], [7.896, 7.128, 7.875], [5.435, 1.147, 6.64], [3.135, 2.264, 6.132], [9.962, 4.317, 6.92], [7.332, 0.456, 18.984], [4.354, 2.448, 8.534], [2.32, 7.533, 7.618], [6.473, 6.124, 5.949], [8.878, 5.3, 6.196], [1.109, 0.936, 5.112], [4.125, 8.13, 9.466], [0.96, 6.769, 8.093], [9.624, 3.639, 8.366], [4.681, 8.892, 6.843], [5.628, 5.337, 7.1], [1.862, 1.876, 8.967], [3.78, 10.468, 5.034], [10.248, 9.153, 11.799], [1.101, 3.335, 12.941], [1.102, 10.039, 9.658], [5.756, 5.692, 21.956], [7.011, 2.19, 23.537], [3.79, 8.588, 13.75], [8.715, 9.397, 19.366], [8.479, 5.694, 22.142], [5.757, 2.19, 21.955], [5.719, 0.441, 23.912], [4.604, 0.51, 16.264], [5.717, 7.447, 23.912], [7.723, 8.064, 17.966], [9.54, 5.377, 15.251], [4.033, 4.666, 15.026], [0.464, 3.942, 23.904], [9.596, 7.442, 22.43], [3.758, 4.411, 17.628], [9.613, 5.475, 17.951], [0.241, 3.898, 10.739], [1.235, 1.484, 14.181], [9.024, 6.995, 16.598], [7.013, 9.189, 23.537], [9.728, 0.391, 20.312], [3.232, 2.193, 22.151], [5.76, 9.187, 21.954], [9.594, 3.942, 22.429], [0.465, 0.442, 23.904], [4.586, 3.942, 20.212], [8.481, 9.191, 22.143], [9.915, 2.217, 17.907], [1.911, 5.857, 19.101], [4.343, 7.445, 22.442], [1.936, 1.364, 16.28], [8.161, 7.44, 23.96], [2.906, 3.942, 23.964], [4.566, 9.32, 17.822], [5.718, 3.944, 23.912], [1.876, 9.468, 18.817], [8.158, 3.942, 23.956], [1.756, 9.191, 23.537], [9.841, 3.979, 20.279], [0.464, 7.442, 23.904], [3.107, 2.186, 14.071], [0.525, 7.557, 16.354], [9.711, 3.786, 16.587], [0.434, 10.195, 14.72], [0.042, 2.151, 19.814], [0.507, 5.686, 21.948], [6.412, 10.221, 16.221], [1.757, 5.69, 23.536], [7.013, 5.692, 23.537], [2.313, 7.345, 14.329], [4.308, 0.428, 20.358], [4.966, 6.503, 17.814], [9.594, 0.443, 22.431], [3.229, 9.195, 22.151], [2.905, 0.443, 23.966], [3.23, 5.694, 22.15], [0.504, 2.19, 21.949], [8.16, 0.441, 23.959], [4.345, 0.443, 22.443], [7.016, 6.337, 16.093], [3.884, 5.607, 19.379], [3.586, 9.259, 19.585], [5.953, 8.061, 16.97], [4.346, 3.944, 22.44], [8.684, 8.046, 14.949], [2.549, 2.774, 17.574], [4.101, 7.437, 20.264], [0.506, 9.187, 21.949], [8.477, 2.191, 22.143], [1.758, 2.192, 23.536], [2.904, 7.442, 23.965], [0.044, 5.819, 19.729], [4.319, 1.677, 17.888], [9.628, 4.406, 13.332], [5.226, 3.436, 13.087], [6.926, 7.207, 13.836], [7.34, 5.163, 13.227], [5.814, 4.542, 16.561], [5.605, 1.917, 19.731], [8.39, 0.314, 11.807], [5.197, 7.925, 15.012], [2.384, 5.908, 16.083], [10.039, 2.634, 14.887], [3.319, 9.826, 15.317], [8.094, 0.986, 17.016], [9.614, 7.558, 20.126], [1.885, 2.418, 19.341], [1.284, 4.134, 16.622], [0.136, 8.13, 13.978], [7.672, 3.255, 16.839], [1.161, 9.744, 16.806], [9.585, 9.9, 17.694]]}, "structure_after_r2SCAN": {"cell_angstrom": [10.5, 10.5, 29.0], "elements": "O O Si O O O O O O O Si O O O Si Si O O Si Si O O Si Si O O Si O Si Si O Si Si Si Si Si O Si Si O Si O Si O O O O O Si O O O O O O Si O O O O O O O Si O O Si O O O O O O Hf Hf Hf O O O Hf O O O O O Hf O O O Hf Hf Hf O O O Hf O O O O O Hf O O O O O O O Hf O O O O Hf O Hf O O Hf Hf O O O Hf O O O O O Hf O Hf Hf Hf Hf O Hf O O O Hf O Hf O Gd O Gd O Y Gd O O Y O O Y O O O Y O Gd O", "tags": "10100010110100101111011010000011100011111111101011110000100000100001011122112221211122111112122221211212212122121111121221112222222111121112222111111111111111111111", "positions_angstrom": [[8.533, 8.945, 9.846], [10.096, 2.97, 5.958], [1.206, 9.753, 11.258], [10.276, 7.886, 8.081], [8.275, 9.634, 7.437], [0.673, 5.413, 7.199], [8.435, 5.06, 10.233], [6.567, 9.819, 5.292], [1.037, 6.47, 9.7], [4.59, 10.353, 12.733], [7.968, 6.648, 6.306], [2.28, 5.441, 11.648], [10.433, 0.871, 7.502], [6.603, 4.826, 8.298], [6.326, 3.959, 12.354], [10.237, 1.318, 5.947], [5.469, 2.603, 15.232], [7.587, 2.851, 12.505], [7.644, 1.677, 11.349], [1.29, 6.694, 11.3], [8.426, 7.992, 5.451], [3.774, 0.661, 10.32], [4.298, 3.274, 14.292], [3.906, 7.888, 7.856], [1.966, 8.248, 11.54], [9.047, 0.356, 5.323], [1.273, 0.52, 8.333], [5.052, 3.951, 6.477], [8.095, 9.594, 5.824], [8.754, 8.41, 8.389], [4.791, 7.611, 12.14], [5.245, 7.942, 10.614], [3.274, 2.059, 9.675], [2.573, 0.771, 5.793], [4.541, 2.48, 6.928], [5.128, 10.182, 5.958], [5.867, 9.451, 10.617], [1.71, 3.913, 11.556], [8.646, 9.27, 11.408], [7.995, 8.155, 12.286], [6.854, 5.338, 9.818], [6.34, 6.834, 10.123], [5.052, 0.224, 11.243], [2.903, 3.136, 10.812], [0.032, 6.459, 12.309], [2.347, 10.496, 7.229], [6.099, 1.457, 10.985], [4.578, 6.407, 7.708], [9.366, 3.749, 9.911], [1.654, 0.387, 12.288], [6.068, 4.331, 10.805], [8.604, 2.356, 10.246], [7.896, 7.128, 7.875], [5.435, 1.147, 6.64], [3.135, 2.264, 6.132], [9.962, 4.317, 6.92], [7.191, 0.647, 18.668], [4.354, 2.448, 8.534], [2.32, 7.533, 7.618], [6.473, 6.124, 5.949], [8.878, 5.3, 6.196], [1.109, 0.936, 5.112], [4.093, 8.137, 9.454], [0.96, 6.769, 8.093], [9.624, 3.639, 8.366], [4.681, 8.892, 6.843], [5.628, 5.337, 7.1], [1.842, 1.902, 8.926], [3.78, 10.468, 5.034], [10.236, 9.236, 11.757], [1.183, 3.34, 12.973], [1.098, 10.046, 9.638], [5.686, 5.942, 21.596], [6.941, 2.44, 23.177], [3.588, 8.716, 13.609], [8.514, 9.623, 19.144], [8.409, 5.944, 21.782], [5.687, 2.44, 21.595], [5.649, 0.691, 23.552], [4.458, 0.756, 15.837], [5.647, 7.697, 23.552], [7.444, 8.274, 17.848], [9.301, 5.547, 15.042], [4.016, 4.773, 14.857], [0.394, 4.192, 23.544], [9.526, 7.692, 22.07], [3.574, 4.557, 17.43], [9.434, 5.646, 17.738], [0.209, 3.909, 10.794], [1.089, 1.509, 14.196], [8.77, 7.221, 16.539], [6.943, 9.439, 23.177], [9.59, 0.628, 19.981], [3.162, 2.443, 21.791], [5.69, 9.437, 21.594], [9.524, 4.192, 22.069], [0.395, 0.692, 23.544], [4.499, 4.209, 19.899], [8.411, 9.441, 21.783], [9.763, 2.39, 17.655], [1.764, 6.152, 18.713], [4.273, 7.695, 22.082], [1.493, 1.445, 16.204], [8.091, 7.69, 23.6], [2.836, 4.192, 23.604], [4.318, 9.559, 17.548], [5.648, 4.194, 23.552], [1.677, 9.678, 18.734], [8.088, 4.192, 23.596], [1.686, 9.441, 23.177], [9.761, 4.206, 19.958], [0.394, 7.692, 23.544], [3.139, 2.159, 14.508], [0.306, 7.637, 16.218], [9.53, 4.0, 16.423], [0.244, 10.269, 14.523], [-0.064, 2.372, 19.514], [0.437, 5.936, 21.588], [6.226, 10.379, 15.958], [1.687, 5.94, 23.176], [6.943, 5.942, 23.177], [2.157, 7.471, 14.26], [4.215, 0.696, 20.008], [4.593, 6.751, 17.469], [9.524, 0.693, 22.071], [3.159, 9.445, 21.791], [2.835, 0.693, 23.606], [3.16, 5.944, 21.79], [0.434, 2.44, 21.589], [8.09, 0.691, 23.599], [4.275, 0.693, 22.083], [6.836, 6.521, 16.013], [3.708, 5.849, 19.114], [3.437, 9.511, 19.358], [5.713, 8.322, 16.772], [4.276, 4.195, 22.08], [8.45, 8.252, 14.911], [2.364, 2.922, 17.269], [4.014, 7.679, 19.942], [0.436, 9.437, 21.589], [8.407, 2.441, 21.783], [1.688, 2.442, 23.176], [2.834, 7.692, 23.605], [-0.067, 6.056, 19.444], [4.145, 1.887, 17.44], [9.476, 4.429, 13.212], [4.899, 3.378, 12.793], [6.751, 7.249, 13.748], [7.028, 5.122, 13.209], [5.693, 4.702, 16.432], [5.523, 2.189, 19.339], [8.266, 0.294, 11.821], [4.993, 8.092, 14.853], [2.314, 6.091, 16.048], [9.843, 2.736, 14.735], [3.074, 10.004, 15.077], [7.977, 1.147, 16.681], [9.487, 7.771, 19.812], [1.778, 2.68, 19.058], [1.124, 4.304, 16.365], [-0.098, 8.132, 13.925], [7.54, 3.471, 16.774], [1.009, 9.785, 16.684], [9.376, 9.994, 17.435]]}, "run_times": ["melt and quench of 2 cells with the learned potential PET-MAD, 64 runs (164 atoms): 1,919 to 4,267 s each on 4 vCPUs (AMD EPYC, Intel Xeon).", "r²SCAN relaxation in VASP, 128 runs (164 atoms): 941 to 3,904 s each on 16 vCPUs (AMD EPYC, Intel Xeon).", "HSE06 single point in VASP, 4 runs (164 atoms): 1,253 to 2,311 s each on 16 vCPUs (AMD EPYC, Intel Xeon)."]}